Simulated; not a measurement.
{"formula": "Ir2PtGe4", "space_group": "C2/m", "property": "optical response and colour of a metal", "method": {"name": "r²SCAN", "program": "dft", "known_error": "In our tests on 21 metals, its reflectance near 633 nm missed the measured one by 4 percentage points in the median, but by 19 to 28 in copper, TiN and AuAl₂, and in an earlier test by 38 in VN."}, "notes": ["The spectrum is that of independent particles, without local fields or spin–orbit coupling. The free electrons' damping isn't calculated, but taken as 0.1 eV. The transitions between bands are smeared by 0.1 eV, and their lifetimes, which would smooth peaks and dips, are left out.", "A reflectance is a flat surface's at normal incidence, and the colour is that of its mirror reflection in daylight. They and ε are means over polarisations. The film is free-standing and has that mean ε, and the sunlight is AM1.5G. The sphere is far smaller than the wavelength, and a value for a range is a mean over photon energy.", "The lowest plasmon is taken as the first energy at which ε₁ rises through zero with an ε₂ under 2, or under 5 if that zero is sharp. The strongest peak of energy loss can lie far higher. Over 8 eV ε₁ often grazes zero, so the plasmon can be many eV wide, and another zero could have counted. Its energy hasn't been tested against measurement."], "values": {"unscreened_plasma_energy_of_free_electrons_eV": 3.9, "least_unscreened_plasma_energy_over_polarisations_eV": 2.54, "polarisation_of_plasmon_and_onset": "in the direction in which the crystal conducts best", "lowest_plasmon_eV": 19.59, "interband_onset_eV": null, "reflectance_percent": {"450 nm": 45, "550 nm": 48, "633 nm": 48, "650 nm": 48}, "permittivity_at_633_nm": {"ε1": 9.0, "ε2": 19}, "interband_ε2": {"0.5 eV": 17, "0.75 eV": 14, "1 eV": 15, "1.25 eV": 13, "1.5 eV": 14, "2 eV": 19, "3 eV": 14, "5 eV": 11}, "colour_CIELAB": {"L*": 75, "a*": -2, "b*": 4, "C*": 4}, "sunlight_absorbed_by_an_opaque_piece_percent": 52, "daylight_through_a_10_nm_film_percent": 24, "width_of_hyperbolic_range_eV": 0.15, "absorption_of_a_small_sphere_in_water_um2_per_um3": {"400 to 700 nm": 11, "700 to 1350 nm": 5.1}, "mean_interband_ε2_from_800_to_2500_nm": 14}, "structure": {"cell": {"a": 12.136, "b": 3.653, "c": 6.195, "beta": 114.26}, "sites": [["Ir", "4i", 0.2546, 0, 0.3061], ["Pt", "2a", 0, 0, 0], ["Ge", "4i", 0.163, 0, 0.848], ["Ge", "4i", 0.4005, 0, 0.7042]], "relaxed_in": "r²SCAN", "starting_structure": "a calculated one from the Alexandria database"}, "ground_state": {"method": "r²SCAN", "program": "dft", "energy_above_hull_meV_per_atom": 56, "magnetic_order": "none"}, "notes_on_the_results": {"notes": ["The free electrons' plasma energy is 3.90 eV (5.4 along b, 3.1 at 36° from c and 2.5 at 11° from a). The plasmon is given for light polarised in the direction in which the crystal conducts best. That polarisation's ε₁ first rises through zero at 1.29 eV, but with an ε₂ of 13 that is too damped to count as a plasmon. The lowest zero that is sharp, or has little loss, is the plasmon at 19.59 eV.", "Up to 8 eV, the mean ε₂ of the transitions between bands has a local peak of 20 at 1.9 eV. For light polarised in the direction in which the crystal conducts best, the ε₂ of the transitions between bands is already over 1 at 0.3 eV, the lowest energy that is looked at, so no onset is given. A clear window, in which it stays under 1 just above the plasmon, is looked for only where the plasmon lies under 5 eV.", "At 633 nm, by axis, ε is 5.2 + 25i along b, 7.4 + 19i at 8° from a and 14 + 14i nearly perpendicular to the ab plane. Depending on the polarisation, the reflectance runs from 40 to 55%, a contrast of 15 points.", "Between 0.5 and 5 eV, a small sphere of it in water absorbs with its most prominent peak at 1.28 eV, where its cross-section for each volume is 6.1 μm² per μm³ and ε is −0.26 + 13i for the polarisation that absorbs most. By 5 eV that cross-section has risen further, to 43. The sphere's plasmon needs ε₁ near −3.5 and a small ε₂.", "From 0.70 eV to 0.85 eV the crystal is hyperbolic: ε₁ is negative for one polarisation and positive for another, and in both larger in size than ε₂. The loss matters least at 0.76 eV, where ε is −31 + 24i along b and 15 + 11i at 28° from c. Its lower end is set by the positive ε₁, and just beyond it ε is 11 + 12i at 31° from a. Its upper end is set by the negative ε₁, and just beyond it ε is −22 + 22i along b."]}, "run_times": {"this_property": ["r²SCAN single point with independent-particle optics (7 atoms, 480 k-points, 240-point k-mesh for the optics, 108 bands, k·p interpolation between the k-points): 84 s on 4 vCPUs (Intel Xeon)."]}}